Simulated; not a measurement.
{"formula": "YTaPt2Sn2", "space_group": "Pmn2_1", "property": "band gap", "method": {"name": "HSE06, without phonons or spin–orbit coupling, but for the values that name the coupling", "program": "dft", "known_error": "In our tests on nine compounds of Pd, Pt or Ir without moments, none an oxide, fluoride or chloride, HSE06 missed the measured gap by 0.3 eV on average, either way."}, "notes": ["The change that spin–orbit coupling makes to the gap is from HSE06 made self-consistent with it.", "Coordinates of k are in the reciprocal axes of the conventional cell."], "structure": {"cell": {"a": 4.513, "b": 9.075, "c": 6.421}, "sites": [["Y", "2a", 0, 0.1226, 0], ["Ta", "2a", 0, 0.6216, 0.0079], ["Pt", "2a", 0, 0.391, 0.2704], ["Pt", "2a", 0, 0.8526, 0.2345], ["Sn", "2a", 0, 0.1294, 0.4931], ["Sn", "2a", 0, 0.6254, 0.5202]], "relaxed_in": "r²SCAN", "starting_structure": "a calculated one from the Open Quantum Materials Database"}, "values": {"band_gap_eV": 1.07, "gap_type": "indirect", "valence_top_at": "zone-boundary point k = (0, 0.5, 0)", "conduction_bottom_at": "zone-boundary point k = (0.5, 0, 0)", "least_direct_gap_eV": 1.22, "least_direct_gap_at": "Γ", "band_gap_with_spin_orbit_eV": 0.96, "least_direct_gap_with_spin_orbit_eV": 1.14}, "ground_state": {"method": "r²SCAN", "program": "dft", "energy_above_hull_meV_per_atom": 0, "band_gap_eV": 0.84, "band_gap_with_spin_orbit_eV": 0.73, "magnetic_order": "none"}, "run_times": {"this_property": ["HSE06 single point with band energies, 2 runs (12 atoms, bands at 3 k-points): 17 s (18 k-points) and 38 s (72 k-points) on 16 vCPUs (AMD EPYC).", "HSE06+SOC single point with band energies (12 atoms, 18 k-points, bands at 3 k-points): 72 s on 32 vCPUs (AMD EPYC).", "Together these used 53 vCPU-minutes."]}}